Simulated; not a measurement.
{"formula": "Mg2TeSe", "space_group": "P3m1", "property": "point defect", "of": {"defect": "Li on Mg's site", "site": ["Mg", "1a", 0, 0, 0]}, "method": {"name": "HSE06 supercell at one k-point, with the atoms held where r²SCAN+rVV10 left them after a search in PBEsol, and corrected for its size", "program": "VASP 6.6.1, with our DFT code for the band gap and the permittivities, and pydefect 0.10.1 for the correction", "known_error": "Only two deep acceptors' levels were checked, which were 0.06 and 0.13 eV deeper than measured; it binds localised holes less deeply than our study in r²SCAN, by up to 2 eV in the widest gaps."}, "notes": ["Charges from +3 to −1 were calculated, in a supercell of 48 atoms whose images lie 11.3 Å apart. There, at one mean-value k-point, away from Γ, VASP relaxed 16 defect structures with PBEsol, and then, with r²SCAN+rVV10, the best at each charge that the defect held. A relaxation stops, often at its first step in the second functional, once it is predicted to gain under 4 meV more in the first or 8 meV in the second, and that gain is counted. One that runs out of steps may have up to 50 meV left. The size correction (after Kumagai and Oba) uses a static permittivity of 7.0 to 7.5 by axis. Of two sites it is on the one that is lowest at a charge of −1, by 0.12 eV in PBEsol. Its other charges were started only there, and on another site its levels may differ.", "Only the nearest neighbours are listed, so longer bonds may be left out.", "The remaining notes are on the crystal's structure and ground state.", "The gap in r²SCAN+rVV10 is typically 20 to 30% too narrow, by our tests.", "With spin–orbit coupling a gap in r²SCAN+rVV10 is usually too narrow, so it needn't be nearer the real one than the gap without."], "caution": "Some of these results are doubtful; see the notes after them.", "structure": {"cell": {"a": 4.38, "c": 7.116}, "sites": [["Mg", "1a", 0, 0, 0], ["Mg", "1b", "1/3", "2/3", 0.4598], ["Te", "1a", 0, 0, 0.6073], ["Se", "1b", "1/3", "2/3", 0.0989]], "relaxed_in": "r²SCAN+rVV10", "starting_structure": "a calculated one from the Alexandria database"}, "values": {"host_band_gap_eV": 2.67, "stable_charges": [0, -1], "further_charges_may_be_stable": true, "transition_levels": [{"charges": "0/-1", "above_valence_band_eV": null, "below_conduction_band_eV": null}]}, "ground_state": {"method": "r²SCAN+rVV10", "program": "our DFT code", "energy_above_hull_meV_per_atom": 35, "magnetic_order": "none"}, "notes_on_the_results": {"notes": ["VASP then ran HSE06 on three of the defect's structures and on the perfect cell, with the atoms held. Those are the states that were stable in r²SCAN or might become so, and the hybrid hasn't tested any other charge. The valence-band top is the perfect cell's highest level, moved by r²SCAN's step from its k-point to the true top, and the gap of 2.7 eV is HSE06's by our DFT code. These values leave out spin–orbit coupling, which narrows the ground state's gap by 0.26 eV.", "As the Fermi level rises through the gap, the defect's charge goes from 0 to −1. (0/−1) isn't settled: at a charge of 0, the study in r²SCAN, with self-interaction taken out, traps its hole, and the hybrid binds it less than that study does, and by under 0.6 eV if at all, on a structure from that study. It isn't known whether the defect can turn positive.", "Counting from the valence-band top, the study from r²SCAN+rVV10's energies, in the same gap, has (0/−1) at 0.54 eV. That study's energy at a charge of 0 isn't plain r²SCAN's, whose self-interaction tends to spread a carrier. The trapped hole's energy is taken from its orbital, as calculated in the same structure without that carrier.", "At a charge of −1, it has 3 Se at 2.63 Å and 1 Te at 2.78 Å, where Mg had 3 Se at 2.63 Å and 1 Te at 2.79 Å.", "With self-interaction taken out, the study in r²SCAN traps a hole 0.54 eV from the valence-band top, at a charge of 0. Methods can differ by half an eV or more on such a carrier, even on one structure.", "These further numbers aren't settled. A state at a charge of 0 isn't counted, since a carrier is bound less than in r²SCAN with its self-interaction taken out. If it is counted, then by HSE06's own states, at 0 and −1, (0/−1) lies 0.21 eV above the valence-band top. At a charge of 0 another structure lies 0.01 eV lower, but there a carrier has a wide orbital, which in so small a cell gains too much by exchange with itself.", "No starting structure put a second hole into the first one's distortion, so a state with two may lie lower than any here, which would deepen its level or add one.", "HSE06 often makes so wide a gap too narrow, by a few tenths of an eV or, in the widest, by over 2 eV, so levels may lie further from one edge or both than is given, and one just inside the true gap may be missed.", "The remaining notes are on the crystal's structure and ground state.", "Another structure of this formula, one from Alexandria in space group I-42d, lies 12 meV per atom below the crystal."]}, "run_times": {"this_property": ["Our DFT code, r²SCAN single point, 2 runs (4 atoms): 6 s (108 k-points) and 11 s (450 k-points) on 4 vCPUs (AMD EPYC).", "Our DFT code, r²SCAN single point with band energies, 2 runs (4 atoms, 108 k-points): 6 s (bands at 7 k-points) and 11 s (bands at 68 k-points) on 4 vCPUs (AMD EPYC).", "Our DFT code, HSE06 single point (4 atoms, 108 k-points): 12 s on 16 vCPUs (AMD EPYC).", "Our DFT code, r²SCAN single point with band energies (4 atoms, 196 k-points, bands at 4 k-points): 8 s on 4 vCPUs (Intel Xeon).", "Our DFT code, r²SCAN DFPT Γ-point phonons, permittivity and Born charges with their ground state (4 atoms, 144 k-points, further k-points of its own for the field's response): 42 s on 4 vCPUs (AMD EPYC).", "pydefect, finite-size charge corrections, 22 runs: 2 to 4 s each on 4 vCPUs, summing to 46 s.", "Its runs, timed or not, include those on the perfect crystal, and the semilocal search for the defect's structures."]}}